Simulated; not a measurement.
{"formula": "Ba3HfP3", "space_group": "P2_1/c", "property": "plasma frequency and Fermi velocity", "method": {"name": "r²SCAN+rVV10", "program": "The DFT code and BoltzTraP2 26.3.1", "known_error": "In our tests on 28 metals, its plasma frequencies missed the measured ones by 13% in the median and were mostly too high, most of all in the magnets Fe and FeSn, at 1.7 and 2.6 times the measured."}, "notes": ["BoltzTraP2 interpolated the bands from 507 irreducible k-points. The sums over the Fermi surface are at 300 K, without spin–orbit coupling. The plasma frequency is Drude's, unscreened. All electrons are taken to have one mean free path λ, which isn't calculated. Correlations that make electrons heavier are left out."], "structure": {"cell": {"a": 9.169, "b": 7.85, "c": 12.553, "beta": 93.69}, "sites": [["Ba", "4e", 0.0589, 0.1506, 0.1423], ["Ba", "4e", 0.3368, 0.7113, 0.7961], ["Ba", "4e", 0.393, 0.2286, 0.9287], ["Hf", "4e", 0.1588, 0.5891, 0.0611], ["P", "4e", 0.1034, 0.0538, 0.3828], ["P", "4e", 0.2569, 0.6207, 0.5254], ["P", "4e", 0.3439, 0.0764, 0.6707]], "relaxed_in": "r²SCAN+rVV10", "starting_structure": "a calculated one from the Alexandria database"}, "values": {"plasma_frequency_eV": 0.48, "rms_fermi_velocity_1e5_m_per_s": 1.2, "resistivity_times_mean_free_path_1e-16_ohm_m2": 278, "lowest_plasma_frequency_eV": 0.39, "highest_plasma_frequency_eV": 0.59, "resistivity_times_mean_free_path_along_best_axis_1e-16_ohm_m2": 200, "resistivity_times_mean_free_path_along_worst_axis_1e-16_ohm_m2": 384}, "ground_state": {"method": "r²SCAN+rVV10", "program": "dft", "energy_above_hull_meV_per_atom": 31, "magnetic_order": "none"}, "notes_on_the_results": {"notes": ["The plasma frequency is 0.59 eV at 24° from the normal to the bc plane, 0.43 along b and 0.39 at 11° from [10−1], with a root mean square of 0.48. On their own k-mesh, these sums have 0.20 states per eV and atom at the Fermi level.", "The resistivity times λ is 200 × 10⁻¹⁶ Ω m² at 22° from the normal to the bc plane, 314 along b and 384 at 13° from [10−1], with a harmonic mean of 278.", "The remaining notes are on the crystal's structure and ground state.", "The ground state's Fermi level lies about 0.4 eV above a gap of about 1.3 eV, with 4 electrons between them for every 28 atoms."]}, "run_times": {"this_property": ["r²SCAN+rVV10 single point with band energies, 7 runs (28 atoms, 60 k-points): from 56 s (bands at 30 k-points) to 5.9 min (bands at 507 k-points) on 16 vCPUs (Intel Xeon), summing to 22 min.", "BoltzTraP2, band interpolation and Boltzmann transport, 4 runs (28 atoms): from 2 s (6 bands, 30 irreducible k-points) to 2 s (7 bands, 507 irreducible k-points) on 4 vCPUs (AMD EPYC), summing to 8 s.", "Together these used 5.9 vCPU-hours."]}}